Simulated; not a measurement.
{"subject": "A step of wet etching: the In–N bond of InCl₂(H₂O)–NHIn(OH)₂(H₂O), attacked in water by H₃O⁺ (hydrolysis), with 3 further water molecules", "context": "The cluster is a free molecule that stands for one site of InN, with no lattice to hold it. A metal starts with at most four neighbours here, fewer than it has in many solids, and so may react far more easily than its film. Its levels include its uptake of water, which is taken to be fast, so they aren't like for like with a nonmetal's. It can take up only the case's own few waters, which it shares with any second metal, so it may still have too few. The etchant is met in acid baths. Clusters and etchants are crossed systematically, so this needn't be a workable etch, and one step's rate isn't a film's etch rate.", "cluster_smiles": "[OH][In]([OH])(<-[OH2])[NH:2][In:1](<-[OH2])([Cl])[Cl]", "etchant_smiles": "[OH3+:3]", "numbered_atoms": "1 is the centre, 2 leaves it, and 3 or an atom like it attacks. Protons on N, O, S and halogens are free to move, so the names are of the starting forms.", "total_charge": 1, "method": {"search": "A learned potential (OrbMol-v2), with a correction for the solvent that we fitted to DFT, searched at random for the complexes, intermediates and saddles, with protons passing directly or by way of the other molecules. It kept only paths on which the named etchant breaks the named bond, though a water may bind the centre too, and which leave the cluster's other bonds whole. So an attack by another of the molecules, on another bond or on a capping group may be faster. It also left out structures with a further bridge to a metal, which can be much lower. Most of that search ran on a quicker network that we taught to copy the potential, which then refined the lowest. A second search tried more of the waters on each metal, and other ways of sharing them and their protons, at the minima and saddles of the likelier paths, and a third did so again at those that then seemed to decide the barrier. DFT converged those that seemed clearly lower, and ωB97M-V chose among them. B3LYP-D4 binds each of a metal's ligands about 10 kJ/mol more weakly than ωB97M-V. That, and its liking for H₃O⁺, were then allowed for in choosing those forms, the paths and the side wells. All structures are closed shells, so no path by way of radicals, or of the solid's own electrons and holes, was searched.", "structures_and_vibrations": "B3LYP-D4 in PySCF, in a C-PCM continuum of water with SMD's radii (but at least 2 Å for metals), then converged the lowest candidates, followed each saddle downhill to both its ends by relaxations in short steps, and gave the vibrations, by differences of its forces. Its basis is def2-SVP on H to F, and def2-TZVP on heavier atoms without the main groups' f functions, with diffuse functions on N, chalcogens and halogens. Every structure, vibration and energy here is from DFT or beyond. ", "energies": "Final energies are single points by PySCF, in the def2-TZVPD basis with density fitting, in SMD's continuum of water at 25 °C, with SMD18's radii for Br and I and at least 2 Å for each metal. Elements past Kr have def2's scalar-relativistic core potentials, and there is no other relativity, no spin–orbit coupling and no counterpoise correction. The second continuum is C-PCM, with 1.2 times the van der Waals radii (1.32 Å for H, and at least 2.4 Å for metals) and no surface tensions. The values in a vacuum are on the same structures. There most ions with two or more negative charges don't bind their last electrons, which only the basis holds in. CCSD(T) is a composite estimate of its basis limit in a vacuum, with ωB97M-V's solvation energy added: Hartree–Fock in quadruple zeta, MP2's correlation extrapolated from triple and quadruple zeta (both by PySCF), and Psi4's DLPNO-CCSD(T) less its local MP2 in triple zeta, with its normal cut-offs, but for a tight one on pairs and looser ones on triples. The bases are jun-cc-pV(n+d)Z for H, B to F and Al to Cl, cc-pwCVnZ for the d block, and aug-cc-pwCVnZ less its highest diffuse shell for the heavier p block, with core potentials from Cu on. The d block's outer cores and the heavier p block's d shells are correlated, and other cores are frozen. On 14 small reactions of ours, the local approximation was 0.014 eV (0.6% of their mean size) from canonical CCSD(T) on average, and at most 0.04 eV (3%), and bound every complex a little too weakly.", "charges_and_bond_orders": "Charges, Wiberg's bond orders (both in intrinsic atomic orbitals) and frontier levels are ωB97M-V's in SMD. Atoms are numbered by their lines in that point's own structure, and angles are in degrees.", "free_energies": "A free energy adds to each method's energy the zero-point and thermal terms of a rigid rotor and harmonic oscillator, with Grimme's free-rotor entropy for soft modes, at 1 mol/L. Each state is the lowest arrangement that was found for it, with no symmetry number or entropy of conformers, so values are for one bond. Changes of conformer and of hydrogen bonds, the moves of protons away from an intermediate's centre or within the reactants' and products' complexes, and a metal's uptake of water are all taken to be fast.", "barriers_and_rates": "The barrier is the largest rise in free energy along the path, from the separate reactants, their complex, or any intermediate that is reached before that rise's top. B3LYP-D4, with estimated thermal terms, judges which minima off the path are so reached. But where such a minimum seemed deep enough to raise the barrier, and its way in lay within about 30 kJ/mol of that top, ωB97M-V at 25 °C settles it for all methods. Every method's barrier is along the path that is lowest by ωB97M-V, which needn't be its own lowest. Rates are Eyring's, with no tunnelling or recrossing. The continuum is that of pure water at 25 °C at every temperature, which is a rough stand-in for a hot or concentrated bath, and its own entropy is counted in the energy. Bringing molecules together costs a gas's entropy here, so a barrier from the separate reactants probably grows too fast with temperature, by roughly 15 kJ/mol in 100 K, and these rates give no reliable activation energy."}, "known_errors": "These calculations missed their check against measurements, in every method. On 31 measured rates of molecules in water, ωB97M-V's barriers are 13 kJ/mol (17%) off on average, which is over a hundredfold in rate. It orders 49 of 53 clearly different pairs of molecules' rates rightly, but its differences are about as far off as the measured ones are large. Against 19 etch rates of Si, Ge and their compounds, each taken as one site's barrier, it's 27 kJ/mol (30%) off, and orders only 16 of 21 clear pairs rightly, so it doesn't predict selectivities. Its 22 activation energies are 30 kJ/mol (51%) too low on average. No molecule tested an oxidation, fluoride's attack on Si, or any bond of Si or Ge but Si–O, and nothing tested HfO₂, ZrO₂, a low-k film or any III–V compound but AlN. For metals, ωB97M-V's barriers are 15 kJ/mol (29%) too low on average for eight exchanges on dissolved Al and Ga. Against nine etch rates of metals' oxides they are 44 (54%) too low, and order only 8 of 14 clear pairs rightly. Water's own path also runs in such a bath, so a barrier above water's doesn't mean that this etchant slows the step. In our own tests, three new searches in place of the one, with an earlier and less thorough way of following them up, moved 102 barriers by 4 kJ/mol (6%) on average, 13 of them by over 10, and by at most 26. Converging and vibrating the structures again in a triple-zeta basis on every atom moved 21 smaller cases' barriers by 1.2 kJ/mol (1.4%) on average, and by at most 4. The forces leave out the grid's response. Adding it, on a finer grid, moved 34 structures' free energies by 0.3 kJ/mol on average (0.4% of a typical barrier), and by at most 3.", "separate_reactants": {"about": "The zero of every level is the cluster alone at 1 mol/L, and the etchant together with its waters at 1 mol/L, each in the continuum. The cluster's form has NH₂(In)(In) and OH(In) in place of the named form's NH(In)(In) and OH₂(In), since none was found that is clearly lower by ωB97M-V. Its metal has taken up no more water there, so the other levels include any that it then binds.", "cluster": {"centre": "In6", "centre's_charge": 1.35, "centre's_neighbours": [{"atoms": "In6–N5", "group": "NH₂(In), which leaves", "length_ang": 2.165, "bond_order": 0.48, "charge": -1.01, "hydrogen_bonds_accepted": 0}, {"atoms": "In6–O7", "group": "OH", "length_ang": 2.08, "bond_order": 0.5, "charge": -0.91, "hydrogen_bonds_accepted": 1, "angle_from_the_leaving_atom": 103}, {"atoms": "In6–Cl8", "group": "Cl", "length_ang": 2.408, "bond_order": 0.73, "charge": -0.51, "hydrogen_bonds_accepted": 0, "angle_from_the_leaving_atom": 113}, {"atoms": "In6–Cl9", "group": "Cl", "length_ang": 2.409, "bond_order": 0.72, "charge": -0.51, "hydrogen_bonds_accepted": 0, "angle_from_the_leaving_atom": 109}], "highest_filled_eV": -10.698, "lowest_empty_eV": -0.159}, "etchant_with_its_waters": {"molecules": "H₃O⁺ + 3 H₂O", "highest_filled_eV": -12.24, "imaginary_modes_counted_as_real_per_cm": ["30i"]}}, "mechanism": "hydrolysis, in which the metal's uptake of water isn't counted as a step of its own", "lowest_path_found": [{"point": "the reactants' complex", "molecules": "In₂H₁₆NO₈Cl₂⁺", "free_energy_at_25_C_kJ_per_mol": {"ωB97M-V": -63.3, "PBE0-D3(BJ)": -37.7, "r²SCAN-D4": -65.5, "LC-ωPBE-D3(BJ)": -48.4, "ωB97M-V in C-PCM": -93.3}, "energy_without_thermal_terms_by_ωB97M-V_kJ_per_mol": -138.4, "centre": "In6", "centre's_charge": 1.32, "centre's_neighbours": [{"atoms": "In6–N5", "group": "NH₂(In), which leaves", "length_ang": 2.199, "bond_order": 0.45, "charge": -1.0, "hydrogen_bonds_accepted": 0}, {"atoms": "In6–O3", "group": "OH₂", "length_ang": 2.262, "bond_order": 0.28, "charge": -0.77, "hydrogen_bonds_accepted": 0, "angle_from_the_leaving_atom": 93}, {"atoms": "In6–Cl8", "group": "Cl", "length_ang": 2.498, "bond_order": 0.62, "charge": -0.58, "hydrogen_bonds_accepted": 0, "angle_from_the_leaving_atom": 98}, {"atoms": "In6–Cl9", "group": "Cl", "length_ang": 2.49, "bond_order": 0.62, "charge": -0.58, "hydrogen_bonds_accepted": 0, "angle_from_the_leaving_atom": 99}, {"atoms": "In6–O12", "group": "OH₂", "length_ang": 2.344, "bond_order": 0.23, "charge": -0.71, "hydrogen_bonds_accepted": 0, "angle_from_the_leaving_atom": 171}, {"atoms": "In6–O13", "group": "OH₂", "length_ang": 2.26, "bond_order": 0.28, "charge": -0.76, "hydrogen_bonds_accepted": 0, "angle_from_the_leaving_atom": 94}]}, {"point": "saddle 1", "what": "Between the two ends of its descents, In6–N5 breaks and H22 moves from O10 to N5.", "unstable_mode_per_cm": "179i", "that_mode_mostly_changes": ["N5–H22", "N5–In6"], "free_energy_at_25_C_kJ_per_mol": {"ωB97M-V": 6.3, "PBE0-D3(BJ)": 27.8, "r²SCAN-D4": -0.4, "LC-ωPBE-D3(BJ)": 22.2, "ωB97M-V in C-PCM": -18.5}, "energy_without_thermal_terms_by_ωB97M-V_kJ_per_mol": -70.2, "centre": "In6", "centre's_charge": 1.33, "centre's_neighbours": [{"atoms": "In6–N5", "group": "NH₂(In), which leaves", "length_ang": 2.88, "bond_order": 0.12, "charge": -1.02, "hydrogen_bonds_accepted": 1}, {"atoms": "In6–O7", "group": "OH", "length_ang": 2.098, "bond_order": 0.48, "charge": -0.91, "hydrogen_bonds_accepted": 1, "angle_from_the_leaving_atom": 85}, {"atoms": "In6–Cl8", "group": "Cl", "length_ang": 2.473, "bond_order": 0.64, "charge": -0.56, "hydrogen_bonds_accepted": 0, "angle_from_the_leaving_atom": 82}, {"atoms": "In6–Cl9", "group": "Cl", "length_ang": 2.449, "bond_order": 0.68, "charge": -0.55, "hydrogen_bonds_accepted": 0, "angle_from_the_leaving_atom": 164}, {"atoms": "In6–O10", "group": "OH₂", "length_ang": 2.262, "bond_order": 0.27, "charge": -0.73, "hydrogen_bonds_accepted": 0, "angle_from_the_leaving_atom": 63}, {"atoms": "In6–O12", "group": "OH₂", "length_ang": 2.247, "bond_order": 0.29, "charge": -0.76, "hydrogen_bonds_accepted": 0, "angle_from_the_leaving_atom": 87}], "other_changing_bonds": [{"atoms": "N5–H22", "length_ang": 1.805, "bond_order": 0.1}]}, {"point": "the products' complex", "molecules": "InH₁₁NO₅⁺ + InH₅O₃Cl₂", "free_energy_at_25_C_kJ_per_mol": {"ωB97M-V": -70.8, "PBE0-D3(BJ)": -53.1, "r²SCAN-D4": -80.3, "LC-ωPBE-D3(BJ)": -59.7, "ωB97M-V in C-PCM": -89.6}, "energy_without_thermal_terms_by_ωB97M-V_kJ_per_mol": -152.4, "centre": "In6", "centre's_charge": 1.37, "centre's_neighbours": [{"atoms": "In6–N5", "group": "NH₃(In), which leaves", "length_ang": 6.319, "bond_order": 0, "charge": -0.81, "hydrogen_bonds_accepted": 0}, {"atoms": "In6–O4", "group": "OH₂", "length_ang": 2.223, "bond_order": 0.31, "charge": -0.75, "hydrogen_bonds_accepted": 0}, {"atoms": "In6–Cl8", "group": "Cl", "length_ang": 2.464, "bond_order": 0.66, "charge": -0.55, "hydrogen_bonds_accepted": 0}, {"atoms": "In6–Cl9", "group": "Cl", "length_ang": 2.419, "bond_order": 0.73, "charge": -0.51, "hydrogen_bonds_accepted": 0}, {"atoms": "In6–O10", "group": "OH", "length_ang": 2.091, "bond_order": 0.46, "charge": -0.88, "hydrogen_bonds_accepted": 2}, {"atoms": "In6–O12", "group": "OH₂", "length_ang": 2.281, "bond_order": 0.27, "charge": -0.75, "hydrogen_bonds_accepted": 0}]}], "barrier": {"at_25_C_kJ_per_mol": {"ωB97M-V": 69.6, "PBE0-D3(BJ)": 65.5, "r²SCAN-D4": 65.1, "LC-ωPBE-D3(BJ)": 70.6, "ωB97M-V in C-PCM": 74.8}, "range_over_the_methods_kJ_per_mol": 9.7, "that_range_as_percent_of_ωB97M-V's_barrier": 14, "by_ωB97M-V_it_runs": "from the reactants' complex to saddle 1", "its_parts_by_ωB97M-V_kJ_per_mol": {"energy_in_a_vacuum": 140.4, "the_continuum": -72.2, "zero_point_energy": -1.7, "thermal_enthalpy": -3.1, "minus_T_times_entropy": 6.2}, "the_same_rise_by_the_structures'_B3LYP-D4_kJ_per_mol": 68.6}, "rates": [{"celsius": 25, "barrier_by_ωB97M-V_kJ_per_mol": 69.6, "log10_of_the_rate_per_second_with_1_mol_per_L_of_etchant": {"ωB97M-V": 0.6, "PBE0-D3(BJ)": 1.3, "r²SCAN-D4": 1.4, "LC-ωPBE-D3(BJ)": 0.4, "ωB97M-V in C-PCM": -0.3}}, {"celsius": 80, "barrier_by_ωB97M-V_kJ_per_mol": 70.7, "log10_of_the_rate_per_second_with_1_mol_per_L_of_etchant": {"ωB97M-V": 2.4, "PBE0-D3(BJ)": 3.0, "r²SCAN-D4": 3.1, "LC-ωPBE-D3(BJ)": 2.3, "ωB97M-V in C-PCM": 1.6}}, {"celsius": 160, "barrier_by_ωB97M-V_kJ_per_mol": 72.5, "log10_of_the_rate_per_second_with_1_mol_per_L_of_etchant": {"ωB97M-V": 4.2, "PBE0-D3(BJ)": 4.7, "r²SCAN-D4": 4.7, "LC-ωPBE-D3(BJ)": 4.1, "ωB97M-V in C-PCM": 3.6}}], "net_reaction": {"about": "That bond's reaction with the neutral reagent, between separate molecules in the continuum with no explicit water, each at 1 mol/L but for water, which is pure. The form of [OH][In]([OH])(<-[OH2])[NH][In](<-[OH2])([Cl])[Cl] that is used has NH₂(In)(In) and OH(In) in place of the named form's NH(In)(In) and OH₂(In), since none was found that is clearly lower by ωB97M-V. The form of [NH2][In]([OH])([OH])<-[OH2] that is used has NH₃(In) and OH(In) in place of the named form's NH₂(In) and OH₂(In), since none was found that is clearly lower by ωB97M-V. Against eight measured equilibria, ωB97M-V's net reactions are 28 kJ/mol (109%) too favourable for the four in which HF replaces a borate's OH, and 6 (47%) off on average for the rest.", "smiles": "O + [OH][In]([OH])(<-[OH2])[NH][In](<-[OH2])([Cl])[Cl] >> [NH2][In]([OH])([OH])<-[OH2] + [OH][In](<-[OH2])([Cl])[Cl]", "free_energy_at_25_C_kJ_per_mol": {"ωB97M-V": 10.1, "PBE0-D3(BJ)": 16.9, "r²SCAN-D4": 11.1, "LC-ωPBE-D3(BJ)": 14.0, "CCSD(T)": 9.5, "ωB97M-V in C-PCM": 12.4}, "energy_without_thermal_terms_by_ωB97M-V_kJ_per_mol": 38.7}, "starts_in_the_search": 11972, "series": ["MCl₂(H₂O)–NHM(OH)₂(H₂O), in which what changes is the element M", "InCl₂(H₂O)–NHIn(OH)₂(H₂O) with each etchant"], "structures_ang": {"the separate cluster": ["O 1.449 1.134 -2.695", "In 0.020 0.400 -1.430", "O -0.053 1.906 0.174", "O -1.942 0.134 -1.942", "N 0.680 -1.313 -0.288", "In -0.035 -1.411 1.753", "O -0.065 0.584 2.338", "Cl 1.431 -2.674 3.185", "Cl -2.232 -2.399 1.760", "H 1.020 1.596 -3.432", "H 0.714 2.503 0.166", "H 0.394 -2.168 -0.777", "H -0.067 1.439 1.101", "H 1.706 -1.327 -0.278", "H -0.806 0.775 2.934", "H -2.212 0.821 -2.571"], "the reactants' complex": ["O 0.188 -3.303 -1.543", "In 0.464 -1.186 -0.653", "O -1.108 0.440 2.236", "O -1.298 -0.619 -1.684", "N 1.185 0.773 -0.012", "In -0.273 2.105 0.954", "O -0.417 -1.760 1.184", "Cl 1.137 2.816 2.890", "Cl 0.023 4.100 -0.507", "O 2.398 -2.249 0.057", "O 1.753 -1.039 -2.578", "O -2.072 3.244 1.934", "O -1.988 1.440 -0.360", "H 0.513 -4.017 -0.969", "H -0.743 0.467 3.135", "H -1.105 -0.409 -2.610", "H -1.744 0.630 -0.959", "H 1.969 0.646 0.635", "H -2.284 2.146 -0.955", "H -1.160 -2.365 1.045", "H 2.514 -2.189 1.020", "H -0.862 -0.495 1.850", "H 3.210 -1.876 -0.326", "H 1.458 -1.633 -3.289", "H 1.760 -0.149 -2.970", "H -2.533 2.684 2.582", "H 1.578 1.267 -0.819", "H -0.747 -3.509 -1.713", "H -1.815 4.042 2.426"], "saddle 1": ["O -0.073 1.916 -0.719", "In 1.107 0.202 -0.371", "O 2.857 1.644 -0.024", "O 1.017 0.190 1.858", "N -0.340 -1.312 -0.673", "In -2.653 -0.712 0.934", "O -1.288 -0.627 2.524", "Cl -2.907 -3.170 0.837", "Cl -4.896 -0.094 1.699", "O -2.896 -0.614 -1.312", "O 1.953 0.181 -2.527", "O -2.178 1.461 0.611", "O 2.924 -1.220 -0.036", "H -2.099 1.925 1.459", "H 3.727 1.266 -0.234", "H 2.795 2.465 -0.542", "H 1.165 1.062 2.258", "H -0.184 -1.745 -1.590", "H -1.217 -1.490 2.960", "H 0.081 -0.131 2.169", "H -0.196 -2.078 -0.010", "H -1.920 -0.820 -1.394", "H -3.020 0.294 -1.640", "H 1.499 -0.459 -3.101", "H 1.856 1.039 -2.974", "H -1.311 1.681 0.079", "H 0.364 2.733 -0.438", "H 2.925 -1.972 -0.653", "H 2.910 -1.617 0.851"], "the products' complex": ["O 1.599 -0.724 -1.015", "In 0.897 1.246 -0.114", "O -0.053 0.153 1.434", "O -2.351 -0.927 1.136", "N 2.792 1.492 1.104", "In -1.823 -2.621 -0.203", "O -0.099 3.116 0.841", "Cl -4.090 -2.456 -1.152", "Cl -1.727 -5.011 0.161", "O -0.711 -1.708 -1.720", "O 1.671 2.434 -1.630", "O -0.006 -2.428 1.163", "O -1.013 0.886 -1.349", "H 0.798 -2.790 0.756", "H 0.151 0.504 2.314", "H -3.043 -0.353 0.769", "H -1.518 -0.350 1.293", "H 3.557 1.880 0.545", "H -0.252 3.841 0.211", "H -0.963 2.937 1.248", "H 3.117 0.599 1.484", "H 2.652 2.123 1.899", "H -0.893 -2.073 -2.599", "H 1.020 2.518 -2.342", "H -1.818 1.042 -0.829", "H 2.179 -0.582 -1.780", "H 0.163 -1.442 1.314", "H 0.788 -1.215 -1.361", "H -1.026 -0.093 -1.580"]}, "run_times": ["search by a learned potential (OrbMol-v2) plus a model of solvation (29 atoms): 649 s on 32 vCPUs (AMD EPYC).", "convergence of saddles, with the descents to their ends, by B3LYP-D4 in C-PCM water, in PySCF, 2 runs (29 atoms): 765 to 1,231 s each on 16 vCPUs (AMD EPYC).", "relaxation of the lowest candidates by B3LYP-D4 in C-PCM water, in PySCF, 5 runs (29 atoms): 280 to 935 s each on 16 vCPUs (AMD EPYC, Intel Xeon).", "search by a learned potential (OrbMol-v2) plus a model of solvation, 10 runs (11 to 29 atoms): 42 to 1,051 s each on 16 vCPUs (AMD EPYC, Intel Xeon).", "vibrations by B3LYP-D4 in C-PCM water, in PySCF, 3 runs (29 atoms): 922 to 1,452 s each on 32 vCPUs (AMD EPYC, Intel Xeon).", "def2-TZVPD single points in PySCF, in four functionals in SMD water, and in ωB97M-V also in C-PCM and a vacuum, 7 runs (29 atoms): 757 to 1,409 s each on 8 vCPUs (AMD EPYC).", "relaxation of the lowest candidates by B3LYP-D4 in C-PCM water, in PySCF (16 atoms): 405 s on 8 vCPUs (AMD EPYC).", "vibrations by B3LYP-D4 in C-PCM water, in PySCF (16 atoms): 334 s on 16 vCPUs (AMD EPYC).", "relaxation of the lowest candidates by B3LYP-D4 in C-PCM water, in PySCF, 4 runs (3 to 13 atoms): 17 to 146 s each on 4 vCPUs (AMD EPYC, Intel Xeon).", "vibrations by B3LYP-D4 in C-PCM water, in PySCF, 4 runs (3 to 13 atoms): 7 to 174 s each on 4 vCPUs (AMD EPYC, Intel Xeon).", "search by a learned potential (OrbMol-v2) plus a model of solvation, 2 runs (3 to 8 atoms): 10 to 154 s each on 4 vCPUs (AMD EPYC).", "def2-TZVPD single points in PySCF, in four functionals in SMD water, and in ωB97M-V also in C-PCM and a vacuum, 5 runs (3 to 16 atoms): 18 to 574 s each on 4 vCPUs (AMD EPYC, Intel Xeon)."]}